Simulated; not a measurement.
{"material": "amorphous Si₅₂B₂₈Ge₁₂Sr₈ oxide", "nominal_atomic_percent": {"B": 10.07, "Ge": 4.32, "O": 64.03, "Si": 18.71, "Sr": 2.88}, "how_its_cells_were_made": "The learned potential PET-MAD-S 1.6 cooled 6 melts of about 100 atoms (starting temperature 4000 to 4500 K) at 110 to 120 K/ps, with its pressure corrected to DFT's, to 45% of their starting temperature, and then to 300 K in a few ps. VASP, in r²SCAN+rVV10 without spin, then relaxed each glass's atoms and volume at 0 K. Springs kept the hot anions from pairing. So fast a quench leaves more disorder than a real glass has, and the composition may really crystallise or unmix.", "cell": "Number 2 of 6. One cell's values scatter about the glass's.", "atoms_in_the_cell": {"B": 10, "Ge": 5, "O": 64, "Si": 18, "Sr": 3}, "structure": {"method": "A learned potential's quench, last relaxed in r²SCAN+rVV10 by our DFT code.", "cubic_cell_side_angstrom": 11.471, "positions_angstrom": {"B": [[10.36, 2.18, 2.01], [3.41, 1.18, 9.34], [6.54, 5.1, 8.07], [9.94, 5.59, 0.1], [7.99, 8.84, 5.7], [5.65, 1.08, 10.16], [2.13, 1.33, 5.04], [5.17, 8.82, 8.49], [7.41, 8.49, 3.39], [2.05, 3.17, 9.38]], "Ge": [[0.44, 3.56, 0.23], [4.96, 9.57, 2.59], [9.76, 7.17, 4.32], [1.21, 6.33, 0.67], [6.55, 0.52, 1.37]], "O": [[7.28, 9.19, 4.58], [11.17, 8.08, 3.68], [8.5, 7.75, 3.1], [3.11, 2.46, 8.92], [6.56, 0.77, 11.12], [2.11, 6.97, 2.15], [0.09, 11.14, 6.8], [8.84, 7.77, 5.73], [7.17, 6.11, 8.78], [4.25, 9.6, 4.18], [8.5, 10.94, 9.01], [8.57, 8.36, 9.15], [3.86, 10.28, 6.7], [11.03, 10.45, 9.28], [3.06, 2.34, 5.16], [7.07, 3.84, 8.21], [3.48, 6.47, 5.84], [9.01, 5.16, 1.08], [7.84, 9.6, 6.82], [5.16, 11.23, 2.06], [0.71, 6.59, 8.15], [1.65, 9.43, 7.99], [4.3, 0.92, 10.35], [3.99, 9.25, 9.06], [10.76, 8.64, 7.42], [1.54, 4.21, 8.62], [10.93, 6.54, 0.68], [11.09, 6.57, 5.71], [9.23, 6.39, 10.54], [1.5, 2.78, 10.55], [7.74, 2.14, 4.48], [5.27, 2.57, 6.67], [1.27, 4.64, 1.33], [9.9, 5.57, 3.65], [7.54, 4.36, 3.09], [9.54, 3.39, 6.16], [10.35, 9.87, 1.9], [9.74, 11.16, 11.3], [6.08, 1.51, 8.95], [1.46, 9.59, 2.54], [9.66, 6.26, 7.97], [11.27, 10.68, 4.23], [7.87, 10.86, 1.65], [1.4, 8.26, 0.23], [9.79, 0.97, 2.29], [10.16, 1.58, 9.38], [9.68, 0.82, 5.43], [9.93, 3.27, 2.65], [11.36, 2.15, 1.09], [7.76, 1.62, 6.99], [6.36, 8.55, 2.49], [5.2, 7.84, 7.56], [6.27, 9.52, 8.9], [5.02, 0.56, 5.03], [2.5, 0.02, 4.86], [3.34, 6.22, 8.48], [5.47, 5.32, 7.3], [3.79, 8.93, 1.47], [5.35, 3.05, 4.04], [2.78, 0.17, 8.68], [6.79, 2.1, 2.01], [0.78, 1.57, 5.11], [1.83, 5.92, 10.54], [10.62, 4.45, 10.88]], "Si": [[9.84, 0.09, 9.69], [3.08, 10.16, 8.12], [6.53, 2.37, 7.68], [11.42, 9.57, 3.12], [1.88, 5.8, 8.95], [9.07, 4.65, 2.6], [3.95, 10.82, 5.19], [4.7, 2.15, 5.23], [6.86, 2.93, 3.41], [9.44, 11.15, 1.42], [7.81, 9.62, 8.42], [4.31, 6.49, 7.18], [8.74, 2.1, 5.76], [11.19, 0.34, 5.37], [0.14, 9.94, 7.84], [8.6, 6.73, 9.12], [2.24, 8.53, 1.59], [10.91, 7.03, 7.23]], "Sr": [[10.5, 8.64, 11.06], [10.1, 3.66, 8.4], [1.68, 6.01, 4.43]]}}, "density": {"method": "The volume that VASP's r²SCAN+rVV10 gave after the learned potential's quench.", "known_error": "It was 4% from the measured density (root mean square) in 45 oxide glasses and dense films.", "g_per_cm3": 2.49}, "thermal_conductivity": {"method": "Calculated by the harmonic theory of Allen and Feldman, in r²SCAN+rVV10 without spin, by our plane-wave PAW DFT code. That relaxed the cell's atoms again at its volume, to 0.003 eV/Å, and found its force constants by perturbation theory, at 500 eV and Γ. They were interpolated to 4×4×4 wavevectors, with the long-ranged forces of the Born charges. A mode's diffusivity sums its couplings to the others by the heat flux, and we gave that sum's delta function a Gaussian's standard deviation of 1.5 meV, which is four spacings of the lower half of the modes. The modes have Bose–Einstein statistics, and the structure is frozen at every temperature. Anharmonicity, the long free paths of sound waves, any electrons' heat and a film's interfaces are left out.", "known_error": "It usually reads low, and it failed its check on films. For about 55 bulk oxide glasses at room temperature, it gave a median 0.8 of the measured value, and 0.65 to 1.1 for eight in ten. About a quarter of those were measured as diffusivities, which we multiplied by our own heat capacities. For 19 oxide and nitride films the median was 0.8 too, but that range was 0.5 to 1.6, and it predicted the changes between one laboratory's films no better than assuming none. In–Zn and In–Ga–Zn oxides read 0.45 to 0.75, and no oxide of Hf or Zr could be checked. Other temperatures are nearly unchecked, and the cold values can be much lower still, as Si₃N₄'s was at 100 K.", "at_300_k_w_per_m_k": 0.642, "along_x_y_and_z_at_300_k_w_per_m_k": [0.724, 0.558, 0.644], "by_temperature_w_per_m_k": {"100 K": 0.356, "150 K": 0.469, "200 K": 0.545, "250 K": 0.6, "300 K": 0.642, "400 K": 0.701, "500 K": 0.739, "600 K": 0.766}}, "dielectric_response": {"method": "Perturbation theory in r²SCAN+rVV10 by our DFT code, on a shifted 2×2×2 mesh, with the ions' part from the harmonic modes at Γ. One soft mode can dominate that part in a cell.", "known_error": "These weren't themselves checked against measurements. In 356 oxide cells both constants were a median 2% above those of a method in VASP, whose static constant erred by about 25% against measured oxides. That one was 1.6 to 1.8 times too high for five of nine films with much La or Zr, and only 0.4 to 0.6 of the four highest measured constants, those of Nb₂O₅, SrTa₂O₆, LaLuO₃ and a bismuth borate.", "electronic_dielectric_constant": 2.23, "static_dielectric_constant": 5.12, "mean_born_charges_e": {"B": 2.23, "Ge": 3.25, "O": -1.62, "Si": 3.22, "Sr": 2.4}}, "run_times": ["r²SCAN+rVV10 relaxation, perturbation theory with a field and Allen–Feldman sums in our DFT code (100 atoms): 486 s on 16 vCPUs (AMD EPYC)."]}